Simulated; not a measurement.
{"formula": "MnTiS4", "space_group": "C2/m", "property": "band gap", "method": {"name": "HSE06, without phonons or spin–orbit coupling", "program": "dft", "known_error": "In our tests on 44 magnetic insulators of 3d metals, HSE06 missed the measured gap, mostly an edge of absorption, by 0.7 eV on average, and was usually too wide."}, "notes": ["Whether the gap is direct is judged in the zone of the magnetic cell, which is twice as large as the crystal's primitive cell and folds its bands.", "HSE06 can hold up moments and open a false gap in a compound that is really a metal, as many with one d electron or a mixed valence are.", "The remaining notes are on the crystal's structure and ground state.", "r²SCAN+rVV10 can choose the wrong magnetic order, or give one to a crystal that really has none."], "caution": "The crystal's structure or ground state is in some doubt; see the notes after the results.", "values": {"band_gap_eV": 0.31, "gap_type": "indirect", "least_direct_gap_eV": 0.81}, "structure": {"cell": {"a": 12.813, "b": 3.376, "c": 5.802, "beta": 116.34}, "sites": [["Mn", "2a", 0, 0, 0], ["Ti", "2d", 0, 0.5, 0.5], ["S", "4i", 0.1212, 0, 0.4449], ["S", "4i", 0.3814, 0, 0.0397]], "relaxed_in": "r²SCAN+rVV10", "starting_structure": "a calculated one from the Open Quantum Materials Database"}, "ground_state": {"method": "r²SCAN+rVV10", "program": "dft", "energy_above_hull_meV_per_atom": 27, "band_gap_eV": 0.08, "magnetic_order": "antiferromagnetic"}, "notes_on_the_results": {"notes": ["The remaining notes are on the crystal's structure and ground state.", "Calculated moments can open a gap as narrow as this crystal's in one that is really a metal, as r²SCAN's do in TaSe₂, though a real gap may also be wider."]}, "run_times": {"this_property": ["HSE06 single point with band energies, 3 runs (12 atoms, 36 k-points, bands at 5 k-points, spin-polarised): 33 to 51 s each on 16 vCPUs, summing to 2.0 min.", "PBEsol+U single point, 6 runs (12 atoms, 24 k-points, spin-polarised): 11 to 21 s each on 4 vCPUs (Intel Xeon), summing to 97 s.", "PBEsol+U search for the lowest filling of the orbitals (12 atoms, 24 k-points, spin-polarised, light settings): 14 s on 4 vCPUs (Intel Xeon).", "Together these used 39 vCPU-minutes."]}}